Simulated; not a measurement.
{"formula": "Cr2N", "space_group": "P-31m", "property": "orbital make-up of the electronic states", "method": {"name": "r²SCAN, with Löwdin's projections of the states", "program": "our DFT code", "known_error": "In our tests on 61 crystals, our DFT code and VASP agreed within 0.05 eV on a centre and 1 point on a share nine times in ten, but another choice of orbitals often changes a share by 10 to 60% of itself, and typically moves a centre by 0.1 eV, or by 0.3 for an early metal's d and 0.7 for a metal's p."}, "notes": ["Our DFT code projects the states on free atoms' orbitals, made orthogonal by Löwdin's method, and our own script averages over energy, so counts and shares are approximate.", "A shell's centre is the mean energy of the middle 80% of its filled states, over all its element's atoms, and its marks are the means around their 10% and 90% points. Its count includes its share of the bonds, so a formally empty shell has one too.", "What a shell has below the lowest energy that is counted, as in the 2s bands of N, O and F, is left out, so its count can be short.", "Energies are from the Fermi level, and states are counted down to −12 eV. A shell may have gaps between its marks, so its centre is a mean and needn't be a level. Weight in a distant band can pull a mark far out, and the centre too.", "Densities of states are of both spins, and are converged to about 5%, except beside narrow peaks and in dips. Those at the Fermi level are averaged over about 0.1 eV, so beside a steep edge they take in its tail.", "The rest of the states lies in shells that aren't named, such as most elements' outer s, or in no orbital, as between the atoms. Most metals' empty p shells aren't projected on, so their neighbours' counts and shares take in part of that weight.", "The remaining notes are on the crystal's structure and ground state.", "A real form can lie above another if it is made at high pressure or temperature. DFT can also misrank two forms, as r²SCAN puts rutile above anatase, and hcp Co above bcc.", "r²SCAN can give a metal moments that are too large, or that the real one lacks, and can choose the wrong order.", "r²SCAN puts the magnetic metals Cr, Fe and Co too low in energy beside many of their compounds, so this crystal's energy above the hull may be too high."], "caution": "The crystal's structure or ground state is in some doubt; see the notes after the results.", "structure": {"cell": {"a": 4.852, "c": 4.534}, "sites": [["Cr", "6k", 0.3352, 0, 0.2455], ["N", "1a", 0, 0, 0], ["N", "2d", "1/3", "2/3", 0.5]], "relaxed_in": "r²SCAN", "starting_structure": "a measured one from the Crystallography Open Database"}, "values": {"filled_shells": {"Cr 3d": {"electrons_per_atom": 4.8, "centre_eV": -2.56, "lower_mark_eV": -6.4, "upper_mark_eV": -0.7}, "N 2p": {"electrons_per_atom": 4.1, "centre_eV": -6.4, "lower_mark_eV": -7.7, "upper_mark_eV": -3.7}}, "states_at_the_fermi_level_per_eV_per_atom": 0.42, "mean_states_per_eV_per_atom_in_ranges_from_the_fermi_level": {"−1.5 to 0 eV": 0.68, "−0.3 to 0 eV": 0.41, "0 to 0.3 eV": 0.49, "0 to 1.5 eV": 0.73}, "shares_at_the_fermi_level_percent": {"Cr 3d": 89, "N 2p": 5, "the rest": 6}, "states_at_the_fermi_level_per_eV_per_atom_of_its_element": {"Cr 3d": 0.56, "N 2p": 0.066}}, "ground_state": {"method": "r²SCAN", "program": "our DFT code", "energy_above_hull_meV_per_atom": 138, "magnetic_order": "antiferromagnetic"}, "notes_on_the_results": {"notes": ["Within 1.5 eV of the Fermi level the density of states, per eV and atom and averaged over about 0.1 eV, is highest (1.03) at −0.90 eV. Within 1.5 eV of the Fermi level it is lowest (0.39) at −0.30 eV.", "The remaining notes are on the crystal's structure and ground state.", "Another structure of this formula, one built by analogy with a form of Mn₂N, in space group Pbcn, lies 11 meV per atom below the crystal.", "In its magnetic order, a distortion strains the crystal by up to 1.1% and shifts atoms by up to 0.08 Å, which is averaged out in the structure that is given."]}, "run_times": {"this_property": ["Our DFT code, r²SCAN single point with density of states (18 atoms, 280 k-points, 1,680-point k-mesh for the density of states, spin-polarised): 1.9 min on 16 vCPUs (Intel Xeon)."]}}